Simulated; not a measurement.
{"formula": "KV(HPO3)2", "space_group": "Cmc2_1", "property": "electric field gradients and quadrupole couplings", "method": {"name": "r²SCAN+U (U = 1 eV on V)", "program": "dft", "known_error": "In our tests on 74 crystals, none a known magnet or with a U, 83 quadrupole couplings lay typically 10% from the measured ones, but small ones can be far off, and in four salts with nearly degenerate d orbitals Fe's Mössbauer splittings were mostly 1.6 to 3 times too large."}, "notes": ["The gradients are for atoms at rest. Vzz is the tensor's principal value of largest size. A coupling is the size of eQVzz/h, for the isotope's tabulated quadrupole moment Q (Stone, IAEA, INDC(NDS)-0833, 2021). A site's number counts its element's sites in the structure's order.", "The gradients are those of the magnetic state, whose order, uneven filling of the orbitals or slight distortion can give a site a gradient or an asymmetry that the structure's symmetry forbids. Where it makes a site's atoms differ, the largest is given. An NQR line leaves out the hyperfine field of that order, which would split it.", "Our tests had no ²H. Where water or a CH₃, NH₃ or NH₄ group turns, a measured coupling is an average, and can be far smaller.", "The remaining notes are on the crystal's structure and ground state.", "In our tests on oxides, the gap in r²SCAN with a U missed measured ones by 0.5 eV on average, and was about as often too wide as too narrow.", "r²SCAN+U can choose the wrong magnetic order, or give one to a crystal that really has none.", "With a U, an order of the d orbitals can distort a crystal far more than it really does."], "caution": "Some of these results are doubtful; see the notes after them.", "structure": {"cell": {"a": 5.318, "b": 9.311, "c": 12.186}, "sites": [["K", "4a", 0, 0.1646, 0], ["V", "4a", 0, 0.1683, 0.2954], ["H", "4a", 0, 0.1674, 0.5506], ["H", "4a", 0, 0.4984, 0.7386], ["P", "4a", 0, 0.1661, 0.6649], ["P", "4a", 0, 0.4978, 0.8527], ["O", "4a", 0, 0.0089, 0.6975], ["O", "4a", 0, 0.3472, 0.394], ["O", "8b", 0.2358, 0.4175, 0.8924], ["O", "8b", 0.2383, 0.2463, 0.6983]], "relaxed_in": "r²SCAN+U (U = 1 eV on V)", "starting_structure": "a calculated one from the Materials Cloud three-dimensional crystals database, as copied in the data set Massive Atomic Diversity"}, "values": {"sites": {"K": {"Vzz_1e21_V_per_m2": 0.24, "asymmetry": 0.6, "isotope": "39K", "quadrupole_coupling_size_MHz": 0.344, "highest_NQR_line_MHz": 0.182}, "V": {"Vzz_1e21_V_per_m2": 7.0, "asymmetry": 0.96, "Vzz_axis": "at 50° to its shortest bond (to O)", "isotope": "51V", "quadrupole_coupling_size_MHz": 8.8, "highest_NQR_line_MHz": 1.7}, "H1": {"Vzz_1e21_V_per_m2": 1.7, "asymmetry": 0.0, "isotope": "2H", "quadrupole_coupling_size_MHz": 0.118, "highest_NQR_line_MHz": 0.088}, "H2": {"Vzz_1e21_V_per_m2": 1.75, "asymmetry": 0.0, "isotope": "2H", "quadrupole_coupling_size_MHz": 0.121, "highest_NQR_line_MHz": 0.091}, "P1": {"Vzz_1e21_V_per_m2": -2.33, "asymmetry": 0.3}, "P2": {"Vzz_1e21_V_per_m2": -2.24, "asymmetry": 0.27}, "O1": {"Vzz_1e21_V_per_m2": 9.13, "asymmetry": 0.27, "isotope": "17O", "quadrupole_coupling_size_MHz": 5.65, "highest_NQR_line_MHz": 1.67}, "O2": {"Vzz_1e21_V_per_m2": 8.15, "asymmetry": 0.43, "isotope": "17O", "quadrupole_coupling_size_MHz": 5.04, "highest_NQR_line_MHz": 1.46}, "O3": {"Vzz_1e21_V_per_m2": 8.0, "asymmetry": 0.31, "isotope": "17O", "quadrupole_coupling_size_MHz": 4.95, "highest_NQR_line_MHz": 1.46}, "O4": {"Vzz_1e21_V_per_m2": 9.14, "asymmetry": 0.15, "isotope": "17O", "quadrupole_coupling_size_MHz": 5.66, "highest_NQR_line_MHz": 1.69}}}, "ground_state": {"method": "r²SCAN+U", "program": "dft", "energy_above_hull_meV_per_atom": 0, "magnetic_order": "ferromagnetic", "kind_of_order_is_decided_in_this_method": false}, "notes_on_the_results": {"notes": ["By Löwdin's projections, V's d orbitals hold 3.15 electrons, and dxy + dx²−y² − (dxz + dyz)/2 − dz² is +0.48, with z along the axis of Vzz. These counts move charge from anions to cations, so they compare only between sites with like neighbours, and to about 0.03 electron. A positive imbalance makes Vzz more positive, but uneven p orbitals, which aren't counted, often outweigh it.", "Where the asymmetry is near 1, Vzz's sign and axis say little.", "The remaining notes are on the crystal's structure and ground state.", "The crystal's relaxation began in space group P6_3mc with 24 atoms in the primitive cell, and didn't keep that symmetry.", "The magnetic order is undecided, since the lowest states are too close to rank with confidence.", "The gap depends on the order: in r²SCAN+U and on the same k-points, another state, with opposed spins and no net moment, has a gap that is 0.33 eV wider.", "The electrons with a U may settle in several states, and this is the lowest that a search found in this cell."]}, "run_times": {"this_property": ["r²SCAN+U single point with electric field gradients (24 atoms, 144 k-points, spin-polarised): 37 s on 16 vCPUs (AMD EPYC).", "r²SCAN+U single point (24 atoms, 144 k-points, spin-polarised): 44 s on 16 vCPUs (AMD EPYC).", "Together these used 22 vCPU-minutes."]}}